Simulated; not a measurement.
{"formula": "La3SbN2", "space_group": "Pmmn", "property": "surface energy and band edges", "of": {"face": "(0 1 0)", "terminations": ["N, with La at 0.42 Å beneath it as cut", "LaSb, with N at 2.41 Å beneath it as cut"]}, "method": {"name": "r²SCAN on a slab, with HSE06 for the band edges that are marked so", "program": "dft", "known_error": "We haven't tested such a face's values against measurement."}, "notes": ["The surface stress is rough: in our test on one face of a metal, it went from 0.8 to 1.9 N/m with the mesh and the thickness.", "The cut breaks 8.5 La–Sb (3.59 Å) and 4.3 La–N (2.42 Å) bonds per nm², besides 8.5 La–La (3.79 to 3.99 Å) contacts, for the two new faces together.", "The slab's two sides differ, so its energy and stress are their means, and any pair of numbers is in the order of the terminations.", "The slab is bare and stoichiometric. A learned potential (PET-OMat) chose its cut and starting positions, from which r²SCAN relaxed it, with its middle held. A reconstruction may have been missed.", "The values leave out spin–orbit coupling."], "caution": "Some of these results are doubtful; see the notes after them.", "structure": {"origin_choice": 2, "cell": {"a": 4.385, "b": 12.608, "c": 5.341}, "sites": [["La", "2a", 0.25, 0.25, 0.2226], ["La", "4e", 0.25, 0.0258, 0.7498], ["Sb", "2b", 0.25, 0.75, 0.3077], ["N", "4e", 0.25, 0.0588, 0.1826]], "relaxed_in": "r²SCAN", "starting_structure": "a calculated one from the Alexandria database", "slab": {"atoms": 24, "thickness_A": 25.2, "surface_cell": {"a": 4.39, "b": 5.34, "gamma": 90.0}}}, "values": {"mean_surface_energy_J_per_m2": 0.72, "ionisation_energy_eV": null, "electron_affinity_eV": null, "mean_tensile_surface_stress_averaged_over_directions_N_per_m": 1.2, "outer_atoms_move_out_from_slab_middle_A": [{"N": -0.24}, {"La": -0.11, "Sb": -0.2}]}, "ground_state": {"method": "r²SCAN", "program": "dft", "energy_above_hull_meV_per_atom": 13, "magnetic_order": "none"}, "notes_on_the_results": {"notes": ["Once relaxed, the slab seems to have an electric field inside, which tilts its levels from one face to the other. So its levels are unreliable, and aren't given as values.", "The slab has next to no gap, because its faces have states of their own or charge passes between them. Moments or a larger reconstruction could open a gap and lower the energy.", "The surface stress isn't converged with thickness: a thinner slab gives 0.9 N/m.", "The remaining notes are on the crystal's structure and ground state.", "In r²SCAN, a gap as narrow as this crystal's is often half the real one, or less."]}, "run_times": {"this_property": ["The learned potential PET-OMat, first guess at the structure, which DFT may not use (12 atoms): 8 s on 4 vCPUs (Intel Xeon).", "The learned potential PET-OMat, screening and relaxations of candidate slabs, 3 runs (at most 128 atoms): from 49 s (1 face) to 4.2 min (12 faces) on 16 vCPUs (AMD EPYC), summing to 6.3 min.", "r²SCAN relaxation in a fixed cell, 8 runs (cell with vacuum): from 14 s (12 atoms, 63 k-points, 2 steps) to 86 s (24 atoms, 63 k-points, 7 steps) on 16 vCPUs, summing to 6.0 min.", "r²SCAN single point, 11 runs: from 18 s (36 atoms, 8 k-points, cell with vacuum) to 62 s (24 atoms, 143 k-points, cell with vacuum) on 16 vCPUs, summing to 6.0 min.", "r²SCAN single point, 4 runs: from 18 s (12 atoms, 20 k-points, cell with vacuum) to 31 s (24 atoms, 10 k-points, cell with vacuum) on 4 vCPUs (Intel Xeon), summing to 1.7 min.", "HSE06 single point (12 atoms, 64 k-points): 18 s on 16 vCPUs (AMD EPYC).", "HSE06 single point with band energies, 2 runs (12 atoms, 64 k-points, bands at 4 k-points): 47 to 74 s each on 16 vCPUs (Intel Xeon).", "r²SCAN single point with band energies, 2 runs (12 atoms, bands at 1 k-point): 14 s (72 k-points) and 16 s (64 k-points) on 4 vCPUs.", "r²SCAN single point with band energies, 2 runs (cell with vacuum): 80 s (24 atoms, 143 k-points, bands at 33 k-points) and 86 s (60 atoms, 21 k-points, bands at 21 k-points) on 16 vCPUs (AMD EPYC).", "HSE06 single point, 3 runs (cell with vacuum): from 26 s (12 atoms, 20 k-points) to 2.2 min (36 atoms, 8 k-points) on 16 vCPUs (AMD EPYC), summing to 3.9 min.", "Together these used 7.4 vCPU-hours.", "These runs were for 3 cuts of its faces together."]}}